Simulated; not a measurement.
{"formula": "As2Te2S", "space_group": "R-3m", "property": "surface energy and band edges", "of": {"face": "(0 0 0 1)", "termination": "Te, with As at 1.63 Å beneath it as cut"}, "method": {"name": "r²SCAN+rVV10 on a slab, with HSE06 for the band edges that are marked so", "program": "dft", "known_error": "In our tests on ten faces, ionisation energies were on average 0.4 eV off in HSE06 and 0.8 in r²SCAN, and up to 1.1 and 1.7 too low (MgO), and seven faces' affinities 0.3 and 0.4 eV off on average, and up to 0.9 and 1.2; the surface energy is untested."}, "notes": ["Layers, chains or molecules can stay where the learned potential left them, with forces under the limit, so the outer atoms' moves are unsure.", "The cut breaks no bond between nearest neighbours.", "The slab is bare and stoichiometric. A learned potential (PET-OMat) chose its cut and starting positions, from which r²SCAN+rVV10 relaxed it, with its middle held. A reconstruction may have been missed.", "The remaining notes are on the crystal's structure and ground state.", "Without spin–orbit coupling, a narrow gap in r²SCAN+rVV10 of a compound of Sb, Te, Hg or Tl can be too wide as well as too narrow.", "With spin–orbit coupling a gap in r²SCAN+rVV10 is usually too narrow, so it needn't be nearer the real one than the gap without."], "values": {"surface_energy_J_per_m2": 0.17, "cleavage_energy_meV_per_A2": 21.8, "ionisation_energy_eV": 4.87, "electron_affinity_eV": 4.11, "ionisation_energy_hse06_eV": 5.01, "electron_affinity_hse06_eV": 4.0, "gap_at_face_eV": 0.76, "tensile_surface_stress_averaged_over_directions_N_per_m": 0.1, "outer_atoms_move_out_from_slab_middle_A": {"Te": 0.01}}, "structure": {"cell": {"a": 3.903, "c": 29.137}, "sites": [["As", "6c", 0, 0, 0.3868], ["Te", "6c", 0, 0, 0.224], ["S", "3a", 0, 0, 0]], "relaxed_in": "r²SCAN+rVV10", "starting_structure": "a calculated one from the Alexandria database", "slab": {"atoms": 15, "thickness_A": 29.1, "surface_cell": {"a": 3.9, "b": 3.9, "gamma": 120.0}}}, "ground_state": {"method": "r²SCAN+rVV10", "program": "dft", "energy_above_hull_meV_per_atom": 31, "magnetic_order": "none"}, "notes_on_the_results": {"notes": ["The values leave out spin–orbit coupling, which takes the crystal's gap from 0.76 to 0.58 eV, and can move both band edges."]}, "run_times": {"this_property": ["The learned potential PET-OMat, first guess at the structure, which DFT may not use (5 atoms): 7 s on 4 vCPUs (Intel Xeon).", "The learned potential PET-OMat, screening and relaxations of candidate slabs, 3 runs (at most 128 atoms): from 31 s (1 face) to 87 s (14 faces) on 16 vCPUs, summing to 2.6 min.", "r²SCAN+rVV10 relaxation in a fixed cell (10 atoms, 36 k-points, cell with vacuum, 5 steps): 9 s on 4 vCPUs (Intel Xeon 6975P-C).", "r²SCAN+rVV10 single point, 2 runs: 7 s (10 atoms, 64 k-points, cell with vacuum) and 15 s (5 atoms, 256 k-points) on 4 vCPUs.", "r²SCAN+rVV10 relaxation in a fixed cell, 5 runs (cell with vacuum): from 7 s (15 atoms, 36 k-points, 2 steps) to 57 s (35 atoms, 18 k-points, 9 steps) on 16 vCPUs (AMD EPYC), summing to 3.3 min.", "r²SCAN+rVV10 single point, 4 runs: from 8 s (10 atoms, 25 k-points, cell with vacuum) to 23 s (5 atoms, 312 k-points) on 4 vCPUs (AMD EPYC), summing to 61 s.", "r²SCAN+rVV10 single point, 6 runs (cell with vacuum): from 9 s (25 atoms, 10 k-points) to 28 s (30 atoms, 24 k-points) on 16 vCPUs (AMD EPYC), summing to 2.0 min.", "r²SCAN+rVV10 single point with band energies, 3 runs (cell with vacuum): from 10 s (15 atoms, 64 k-points, bands at 16 k-points) to 63 s (40 atoms, 24 k-points, bands at 26 k-points) on 16 vCPUs (AMD EPYC), summing to 2.2 min.", "r²SCAN+rVV10 single point with band energies, 2 runs (5 atoms, bands at 1 k-point): 5 s (121 k-points) and 6 s (169 k-points) on 4 vCPUs (AMD EPYC).", "HSE06 single point with band energies (5 atoms, 121 k-points, bands at 7 k-points): 18 s on 16 vCPUs (AMD EPYC).", "HSE06 single point, 3 runs (cell with vacuum): from 10 s (10 atoms, 25 k-points) to 2.7 min (30 atoms, 10 k-points) on 16 vCPUs (AMD EPYC), summing to 3.8 min.", "Together these used 3.9 vCPU-hours.", "These runs were for 3 cuts of its faces together."]}}